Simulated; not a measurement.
{"what": "Modifying a surface, as before an etch: S replaced by 2 O, on a monolayer of MoS₂", "coverage": "4 exchanges in the cell, which is 2.9 per nm², or 1/4 for each (1×1) cell of the unreconstructed face", "series": "The coverage changes, through 1, 4, 8, 12 and 16 in the cell.", "method": "Plane-wave PAW DFT in our DFT code, with a smooth cutoff centred on 570 eV, a Γ-centred 3×3 mesh, a dipole correction, and Gaussian smearing of 0.02 eV, extrapolated to zero. Slabs and gases were relaxed in r²SCAN+rVV10. RPBE, rev-vdW-DF2 and HSE06 are single points on the r²SCAN+rVV10 structures and lattice, and of those only rev-vdW-DF2 has dispersion. The cell keeps the untreated lattice, so a modified layer can be strained. Energies have no zero-point, thermal or spin–orbit terms, and none is a barrier. Each slab's energy had a search for lower electronic states, spin-polarised ones included (a lighter one in HSE06). Each gas is the lowest of a few shapes, in each functional's own lowest spin, which needn't be the measured ground state.", "starting_surface": "Mo₁₆S₃₂, over 139.5 Å². The sheet has the bulk crystal's lattice, and its lowest plane of atoms is held.", "search": "Basin hopping with short anneals, on the learned potentials PET-MAD-XS and PET-MAD-S (1.6), which have no spin, tried 20,182 structures, with the added atoms on the surface, in its bonds and beneath it. From the lowest, 400 more were tried on another learned potential. In at least one round the lowest there didn't count, as part of its layer had come off or stood too high. The surface's own atoms could move, but none was added or lost beyond the exchange, which fixes only the net composition. A structure didn't count if a molecule had come off, if two like added atoms had bonded, if one lay among the held atoms, or if it stood over 6 Å above the starting top. DFT calculated 20 of them and relaxed 18, with PET-MAD-S choosing the optimiser's steps. DFT ranked them without spin, apart from the few that had a search for lower states, and then tried 8 of the others again with spin. The lowest in this cell needn't be the real surface's form, nor one that it can reach.", "known_errors": "This surface's values haven't been checked against measurements. On elemental metals, r²SCAN+rVV10 overbound 14 measured adatoms by a mean 12% of their bonds (0.41 eV), and RPBE erred by 5%. Against nine measured enthalpies of reactions among main-group gases, the bare electronic energies were off by a mean 2% (0.16 eV) in r²SCAN+rVV10, 8% in RPBE, 5% in rev-vdW-DF2 and 2% in HSE06. Against four of tungsten's fluorides, which also lack spin–orbit coupling, r²SCAN+rVV10 overbound by a mean 7% (0.9 eV). Removal energies haven't been checked against measurements, and aren't etch rates. They can jump by several eV between coverages, with how well the hole heals. Of about 1,600 whose remaining atoms another calculation also reached, a fifth were over 10% lower with the rest in its lowest known form. RPBE's removal energies can be far below the others'. In one test each on Si, TiN and HfO₂, relaxing the slabs in RPBE at its own volume raised them by 1, 5 and 19% (up to 0.65 eV), which closed under a fifth of that difference. A second search, twice as hard and from another seed, ended over 0.05 eV a cell above or below the first in 3 of 78 plain overlayers, and in 33 of 76 rebuilt layers. Those 33 differed by a median 3% of the mean reaction energy (0.04 eV), and four by over 10%. On the same structures and one k-point, VASP differed from our DFT code by a mean 0.7% in both 173 reaction energies (0.01 eV) and 100 removal energies (0.03 eV). Lower structures can still have been missed. A rebuilt layer's shift of levels depends on the structure that its search ended in, which all the methods share. In 76 such layers a second search moved it by a mean 22% (0.24 eV) in r²SCAN+rVV10, and by up to 2 eV, with a change of sign. It moved 78 plain overlayers' shifts by a mean 4%, and seven of those by 0.05 to 0.5 eV.", "lowest_structure_in_r²SCAN+rVV10": "Back bonds broken in the cell, besides those of the atoms that were exchanged: 6. Added atoms that lie beneath a neighbour: 4. Atoms other than H, N, O, S and halogens that lie over 1.2 Å from the starting places that they best match: 1 Mo (up to 2.6 Å; 1 lifted by over 1.5 Å, and at most 2.2).", "reaction_energies_eV (negative is downhill)": [{"reaction": "S(surface) + 2 H₂O(g) → 2 O(surface) + H₂S(g) + H₂(g)", "mean_from_the_starting_surface": {"r²SCAN+rVV10": 3.0, "RPBE": 3.02, "rev-vdW-DF2": 2.99, "HSE06": 3.64}, "methods_on_its_sign": "they agree", "mean_from_1_to_4_in_the_cell": {"r²SCAN+rVV10": 2.99, "RPBE": 3.03, "rev-vdW-DF2": 2.99, "HSE06": 3.63}}, {"reaction": "S(surface) + O₂(g) → 2 O(surface) + 1/2 S₂(g)", "mean_from_the_starting_surface": {"r²SCAN+rVV10": -1.15, "RPBE": -0.93, "rev-vdW-DF2": -1.09, "HSE06": -0.65}, "methods_on_its_sign": "they agree"}], "taking_off_an_atom": {"about": "The energy to take one atom of the surface into the gas, alone or with ligands from within 5 Å. PET-MAD-S ranked up to 12 unlike atoms that have enough within that reach, mostly with only their own and the nearest others, and DFT relaxed what the easiest of those left behind. That had no further search, so each value is an upper bound on its reaction's energy in this cell. A lone atom was taken from a modified site. Bonds and moves are net changes, since a like atom can drop into the hole. Only these products were tried.", "from_this_surface": [{"leaves_as": "SO(g)", "its_unpaired_electrons_in_r²SCAN+rVV10": 2, "energy_eV": {"r²SCAN+rVV10": 1.46, "RPBE": 0.17, "rev-vdW-DF2": 1.15, "HSE06": 1.55}, "methods_on_the_sign": "they agree", "bonds_cut": {"O–S": 2}, "net_bonds_gained_by_the_rest": {"Mo–O": -1}, "its_ligands": "It had 1 of its 1 ligand already.", "atoms_tried": 11, "largest_move_of_the_rest_Å": 0.52, "doubts": ["Some of these results are doubtful; see the notes after them."], "notes_on_the_results": {"doubts": ["In r²SCAN+rVV10 the program warned of: unconfirmed state.", "In RPBE the program warned of: unconfirmed state.", "In rev-vdW-DF2 the program warned of: unconfirmed state."]}}, {"leaves_as": "MoO₃(g)", "its_unpaired_electrons_in_r²SCAN+rVV10": 0, "energy_eV": {"r²SCAN+rVV10": 5.64, "RPBE": 3.21, "rev-vdW-DF2": 4.94, "HSE06": 5.03}, "methods_on_the_sign": "they agree", "bonds_cut": {"Mo–O": 4, "O–S": 1}, "its_ligands": "It had 3 of its 3 ligands already.", "atoms_tried": 2, "largest_move_of_the_rest_Å": 0.8, "with_the_rest_in_its_lowest_known_form": {"about": "Another calculation reached a lower structure of the remaining atoms, by taking MoO₃ off the surface with S replaced by 2 O (4 in the cell), in another structure of that surface. Getting there from this one may take several hops, which weren't calculated.", "energy_eV": {"r²SCAN+rVV10": 5.42, "RPBE": 2.95, "rev-vdW-DF2": 4.74, "HSE06": 4.83}, "doubts": ["Some of these results are doubtful; see the notes after them."], "notes_on_the_results": {"doubts": ["In rev-vdW-DF2 the program warned of: unconfirmed state."]}}}, {"leaves_as": "SO₂(g)", "its_unpaired_electrons_in_r²SCAN+rVV10": 0, "energy_eV": {"r²SCAN+rVV10": 0.17, "RPBE": -1.11, "rev-vdW-DF2": -0.27, "HSE06": 0.09}, "methods_on_the_sign": "they disagree", "bonds_cut": {"O–S": 2, "Mo–O": 1}, "its_ligands": "It had 2 of its 2 ligands, but by the net change it left 1 of those behind, and took 1 from other atoms.", "atoms_tried": 9, "largest_move_of_the_rest_Å": 1.58}], "from_the_starting_surface": [{"leaves_as": "S(g)", "its_unpaired_electrons_in_r²SCAN+rVV10": 2, "energy_eV": {"r²SCAN+rVV10": 6.11, "RPBE": 5.17, "rev-vdW-DF2": 6.06, "HSE06": 5.93}, "methods_on_the_sign": "they agree", "bonds_cut": {"Mo–S": 3}, "atoms_tried": 1, "largest_move_of_the_rest_Å": 0.07}]}, "the_modified_layer": {"about": "All in r²SCAN+rVV10, as means over each group. For the surface's own atoms, two numbers are the values before and after the modification. Bonds are judged by distance. A back bond joins two of the starting surface's atoms, other than H and terminal groups, and counts as broken once it's 25% longer or another atom has gone into it. ICOHP (more negative for a stronger covalent bond, and not a bond energy) and the bond order ICOBI come from our DFT code's own, still provisional projection, and compare only between bonds of the same elements. Bader's charges are left out where their basins are in doubt. Löwdin's depend on the projection, and show only trends.", "added_atoms": [{"atoms": "2 O, bonded to 3 Mo, with at least one of those over 0.6 Å above it", "height_over_those_Å": 0.52, "Bader_charge_e": -1.12, "Löwdin_charge_e": -0.7, "O–Mo": {"length_Å": 2.074, "range_Å": [1.96, 2.21], "ICOHP_eV": -3.85, "ICOBI": 0.54}}, {"atoms": "1 O, bonded to 1 S", "height_over_those_Å": 0.65, "Bader_charge_e": -1.3, "Löwdin_charge_e": -0.65, "O–S": {"length_Å": 1.441, "ICOHP_eV": -13.98, "ICOBI": 1.34}}, {"atoms": "1 O, bonded to 4 Mo, with at least one of those over 0.6 Å above it", "height_over_those_Å": 0.58, "Bader_charge_e": -1.17, "Löwdin_charge_e": -0.73, "O–Mo": {"length_Å": 2.207, "range_Å": [2.11, 2.45], "ICOHP_eV": -2.8, "ICOBI": 0.39}}, {"atoms": "1 O, bonded to 1 Mo and 1 S", "height_over_those_Å": 0.37, "Bader_charge_e": -1.27, "Löwdin_charge_e": -0.69, "O–S": {"length_Å": 1.556, "ICOHP_eV": -10.01, "ICOBI": 0.87}, "O–Mo": {"length_Å": 1.978, "ICOHP_eV": -4.65, "ICOBI": 0.61}}, {"atoms": "1 O, bonded to 1 Mo", "height_over_those_Å": 1.46, "Bader_charge_e": -0.74, "Löwdin_charge_e": -0.37, "O–Mo": {"length_Å": 1.66, "ICOHP_eV": -11.95, "ICOBI": 2.0}}, {"atoms": "1 O, bonded to 3 Mo", "height_over_those_Å": 1.09, "Bader_charge_e": -1.04, "Löwdin_charge_e": -0.62, "O–Mo": {"length_Å": 2.078, "ICOHP_eV": -3.75, "ICOBI": 0.56}}, {"atoms": "1 O, bonded to 2 Mo and 1 S, with at least one of those over 0.6 Å above it", "height_over_those_Å": 0.24, "Bader_charge_e": -1.12, "Löwdin_charge_e": -0.67, "O–Mo": {"length_Å": 2.103, "ICOHP_eV": -3.37, "ICOBI": 0.46}, "O–S": {"length_Å": 1.73, "ICOHP_eV": -6.36, "ICOBI": 0.62}}], "lowest_and_highest_added_atom_over_the_starting_top_Å": [-0.49, 2.14], "mean_distance_to_the_nearest_like_added_atom_Å": {"O": 2.61}, "the_surface's_atoms": [{"atoms": "7 Mo, bonded to 1 O of the added atoms", "rise_Å": -0.01, "Bader_charge_e": [1.33, 1.44], "change_of_Löwdin_charge_e": 0.14, "size_of_the_Hirshfeld_moment_μB": [0, 0.11], "back_bonds_an_atom": {"before": 6.0, "kept": 5.0, "broken": 0.3, "lost_in_the_exchange": 0.7}, "kept_back_bonds": {"to": "S", "length_Å": [2.403, 2.401], "ICOHP_eV": [-3.46, -3.54], "ICOBI": [0.652, 0.683]}}, {"atoms": "1 Mo, bonded to 2 O of the added atoms", "rise_Å": -0.09, "Bader_charge_e": [1.33, 1.61], "change_of_Löwdin_charge_e": 0.3, "size_of_the_Hirshfeld_moment_μB": [0, 0.08], "back_bonds_an_atom": {"before": 6.0, "kept": 4.0, "lost_in_the_exchange": 2.0}, "kept_back_bonds": {"to": "S", "length_Å": [2.403, 2.364], "ICOHP_eV": [-3.46, -3.92], "ICOBI": [0.652, 0.772]}}, {"atoms": "1 Mo, bonded to 3 O of the added atoms", "rise_Å": -0.07, "Bader_charge_e": [1.33, 1.76], "change_of_Löwdin_charge_e": 0.46, "size_of_the_Hirshfeld_moment_μB": [0, 0.27], "back_bonds_an_atom": {"before": 6.0, "kept": 3.0, "lost_in_the_exchange": 3.0}, "kept_back_bonds": {"to": "S", "length_Å": [2.403, 2.357], "ICOHP_eV": [-3.46, -4.02], "ICOBI": [0.652, 0.798]}}, {"atoms": "1 lifted Mo, bonded to 5 O of the added atoms", "rise_Å": 2.23, "Bader_charge_e": [1.33, 2.48], "change_of_Löwdin_charge_e": 1.13, "size_of_the_Hirshfeld_moment_μB": [0, 0.81], "back_bonds_an_atom": {"before": 6.0, "kept": 0.0, "broken": 4.0, "lost_in_the_exchange": 2.0}}, {"atoms": "1 S, bonded to 3 O of the added atoms", "rise_Å": 1.34, "Bader_charge_e": [-0.66, 2.49], "change_of_Löwdin_charge_e": 1.79, "back_bonds_an_atom": {"before": 3.0, "kept": 0.0, "broken": 3.0}}], "broken_back_bonds_in_the_cell": 6, "the_cell's_net_and_summed_absolute_moments_μB": {"after": [2.0, 2.8]}}, "levels_eV": {"about": "The edges are the highest filled and lowest empty levels on the mesh, from the vacuum over the top face.", "edges": {"r²SCAN+rVV10": {"before": {"whole_slab": [-6.16, -4.4]}, "after": {"whole_slab": [-5.93, -5.58]}}, "HSE06": {"before": {"whole_slab": [-6.38, -4.23]}, "after": {"whole_slab": [-6.29, -5.47]}}}, "rise_of_the_vacuum_level_over_the_held_atoms'_potential": {"r²SCAN+rVV10": 0.3, "RPBE": 0.27, "rev-vdW-DF2": 0.28, "HSE06": 0.39}}, "other_structures": {"others_that_r²SCAN+rVV10_relaxed_to_within_0.01_to_0.2_eV_a_cell": 4, "some_with_other_sites_or_bonds (which needn't be the next lowest)": [{"r²SCAN+rVV10_energy_above_this_one_eV_a_cell": 0.06, "added_atoms": "2 O bonded to 3 Mo; 2 O bonded to 3 Mo, with at least one of those over 0.6 Å above it; 1 O bonded to 1 Mo; 1 O bonded to 1 Mo and 1 S; 1 O bonded to 1 S; 1 O bonded to 2 Mo and 1 S, with at least one of those over 0.6 Å above it. Broken bonds of the surface's own: 6. New ones: 1."}, {"r²SCAN+rVV10_energy_above_this_one_eV_a_cell": 0.12, "added_atoms": "2 O bonded to 3 Mo; 2 O bonded to 3 Mo, with at least one of those over 0.6 Å above it; 1 O bonded to 1 Mo; 1 O bonded to 1 Mo and 1 S; 1 O bonded to 1 S; 1 O bonded to 2 Mo and 1 S, with at least one of those over 0.6 Å above it. Broken bonds of the surface's own: 6."}, {"r²SCAN+rVV10_energy_above_this_one_eV_a_cell": 0.42, "added_atoms": "2 O bonded to 1 Mo; 2 O bonded to 3 Mo; 1 O bonded to 1 Mo and 1 S; 1 O bonded to 2 Mo; 1 O bonded to 2 Mo and 1 S, with at least one of those over 0.6 Å above it; 1 O bonded to 3 Mo, with at least one of those over 0.6 Å above it. Broken bonds of the surface's own: 6."}]}, "structure": {"about": "Relaxed in r²SCAN+rVV10, in Cartesian Å, and without its 0 deepest atoms.", "cell": [[12.693, 0.0, 0.0], [-6.346, 10.992, 0.0], [0.0, 0.0, 23.0]], "added": ["O 5.02 8.51 7.26", "O 1.17 5.37 7.11", "O 3.02 6.79 6.50", "O 5.08 6.42 4.80", "O 3.29 9.25 4.79", "O 1.40 6.35 4.75", "O 5.99 8.93 4.67", "O 7.90 6.43 4.63"], "others": ["S 1.47 6.62 6.46", "Mo 4.41 8.00 5.80", "S 9.50 3.69 5.14", "S 4.76 0.92 5.13", "S -3.25 9.12 5.13", "S 6.37 3.72 5.12", "S 1.57 0.88 5.12", "S 7.95 0.90 5.12", "S -1.63 6.42 5.11", "S 0.04 9.13 5.11", "S -0.01 3.65 5.10", "S 11.11 0.86 5.10", "S 3.18 3.77 5.09", "Mo -1.59 10.07 3.58", "Mo 6.35 1.84 3.58", "Mo 3.17 1.85 3.58", "Mo 9.52 1.84 3.57", "Mo -4.81 10.05 3.57", "Mo -1.60 4.58 3.57", "Mo 1.63 10.05 3.57", "Mo 0.00 1.81 3.57", "Mo -3.24 7.31 3.56", "Mo 7.94 4.63 3.56", "Mo 4.80 4.64 3.55", "Mo 1.54 4.63 3.54", "Mo -0.01 7.31 3.54", "Mo 6.38 7.23 3.49", "Mo 4.67 10.08 3.48", "S 7.93 6.41 2.01", "S 7.93 0.92 2.01", "S 6.35 3.67 2.01", "S 4.76 6.41 2.01", "S 9.52 3.67 2.01", "S -1.59 6.41 2.01", "S 0.00 9.16 2.01", "S 3.17 9.16 2.01", "S 1.59 6.41 2.01", "S -3.17 9.16 2.01", "S 6.35 9.16 2.01", "S 3.17 3.67 2.01", "S 4.76 0.92 2.01", "S 11.10 0.92 2.01", "S 0.00 3.67 2.01", "S 1.59 0.92 2.00"]}, "run_times": ["r²SCAN+rVV10 relaxation of the starting surface in our DFT code, with other functionals' single points (48 atoms): 445 s on 16 vCPUs (AMD EPYC).", "r²SCAN+rVV10 relaxations of a gas in our DFT code, with other functionals' single points, 9 runs (1 to 4 atoms): 29 to 800 s each on 8 vCPUs (AMD EPYC).", "relaxations with the treatment undone, on the learned potential PET-MAD-S (1.6): 35 s on 16 vCPUs (Intel Xeon Platinum 8488C).", "r²SCAN+rVV10 relaxations of the surfaces that products leave behind, in our DFT code, with other functionals' single points, 2 runs (47 to 48 atoms): 593 to 9,219 s each on 16 vCPUs (AMD EPYC).", "HSE06 single points in our DFT code, from r²SCAN+rVV10's states, 2 runs (47 to 48 atoms): 60 to 186 s each on one H100.", "basin hopping on the learned potentials PET-MAD-XS and PET-MAD-S (1.6), 2 runs (52 atoms): 929 to 1,572 s each on 16 vCPUs (AMD EPYC, Intel Xeon).", "random changes to structures, with no calculation, 2 runs: 5 s each on 4 vCPUs (AMD EPYC).", "relaxations with a learned potential, and not DFT, 2 runs (52 atoms): 27 to 33 s each on one shared H100.", "r²SCAN+rVV10 relaxations of a coverage's candidates in our DFT code, with other functionals' single points, 2 runs (52 atoms): 11,478 to 17,791 s each on 16 vCPUs (AMD EPYC, Intel Xeon 6975P-C).", "a look for atoms to remove, on the learned potential PET-MAD-S (1.6): 25 s on 16 vCPUs (Intel Xeon)."]}